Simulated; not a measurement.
{"material": "amorphous Ba₀.₇Sc₀.₃O₁.₁₅ on GaAs", "family": "amorphous insulators on silicon, germanium and other cubic channels", "design": {"channel": "GaAs", "host": "Ba", "guest": "Sc", "share": 0.3, "nitrogen": 0}, "what": "one cell of amorphous Ba₀.₇Sc₀.₃O₁.₁₅", "formula": "Ba32Sc14O53", "method": "Quenched from the melt with the learned potential PET-MAD, which also gave the vibrations, and relaxed with its cell in r²SCAN (our DFT code). The gap with vibrations is from one snapshot, so its difference from the gap at rest is noisy. A gap is at Γ. It passes over one filled level for every 20 anions, and up to as many empty ones that are spread over fewer than ten atoms. Our DFT code is version 0.2.0, and VASP is version 6.6.1, in our patched build r10. PET-MAD gives forces in two ways, as the gradient of its energy and by a quicker direct prediction, which needn't agree with it. This cell was quenched with the gradient, and the glasses in the method's own check against measurements with the direct forces. The optical permittivity is from r²SCAN in VASP.", "check_against_measurements": {"summary": "This method failed its check, against internal photoemission from one group on 12 channels and photoemission from seven groups on silicon. Between channels, a change in the insulator's conduction edge over the channel's valence edge was 0.68 eV off (root mean square), where 0.5 was allowed and predicting no change gives 0.70. A change of insulator was 0.69 eV off for electrons, against 0.64, and 0.87 for holes, against 0.92. Without silica, both were about twice as far off as predicting no change. Against internal photoemission, the conduction edges of insulators other than silica lay 0.5 eV too low on silicon, on average, and 0.5 eV too high on germanium. Barriers for holes were 0.7 eV too high on average, and Al₂O₃'s and HfO₂'s on silicon 0.9 to 2.3 eV too high. Nine of the alloy channels weren't compared, SiGe among them. The channel's gap, which the barrier for electrons subtracts, is unchecked, as are the density, the permittivity and the bonds.", "properties": {}}, "caveats": ["By our own rule, a cell is partly crystallised if its cations' strongest Bragg peak is over half a perfect crystal's. Glassy ones have 0.15 to 0.4 of it, and some lie between.", "The hybrid's gaps of these glasses can miss those of real films by about 2 eV either way. Silica's is 9.9 eV against a measured 8.9 (Afanas'ev and Stesmans, 2000)."], "quench_ps": 13.8, "partly_crystallised": false, "density_g_cm3": 4.811, "optical_permittivity_zz": 3.577, "gap_ev": {"r2scan": 3.142, "hse06": 4.025, "dielectric_dependent_pbe0": 4.991, "dielectric_dependent_pbe0_with_vibrations": 4.768}, "cations": {"Ba": {"anions_around": 5.219, "median_bond_angstrom": 2.694}, "Sc": {"anions_around": 4.357, "median_bond_angstrom": 2.02}}, "largest_force_left_ev_angstrom": 0.043, "structure_from_learned_potential": {"lattice_angstrom": [[12.621, 0.0, 0.0], [0.0, 12.621, 0.0], [0.0, 0.0, 12.621]], "sites_fractional": [["O", 0.0608, 0.8764, 0.6588], ["Ba", 0.2363, 0.8755, 0.2933], ["Ba", 0.442, 0.5351, 0.1937], ["O", 0.8177, 0.8487, 0.6028], ["O", 0.0123, 0.4618, 0.9663], ["Sc", 0.3765, 0.5235, 0.8551], ["O", 0.4767, 0.4118, 0.8142], ["Ba", 0.611, 0.243, 0.598], ["Sc", 0.0786, 0.8009, 0.0419], ["O", 0.6014, 0.4821, 0.3112], ["Ba", 0.4974, 0.0076, 0.0908], ["O", 0.4218, 0.1642, 0.6283], ["Sc", 0.849, 0.4182, 0.4385], ["O", 0.9767, 0.3052, 0.4568], ["O", 0.2439, 0.1236, 0.3766], ["Ba", 0.8865, 0.6152, 0.9624], ["O", 0.5591, 0.1584, 0.956], ["O", 0.612, 0.9519, 0.2616], ["Ba", 0.013, 0.6717, 0.2762], ["O", 0.7618, 0.4966, 0.1042], ["Sc", 0.2328, 0.0443, 0.9967], ["Ba", 0.4926, 0.7511, 0.669], ["O", 0.2913, 0.5166, 0.3101], ["O", 0.9205, 0.4712, 0.5759], ["Ba", 0.9326, 0.6717, 0.5494], ["O", 0.8439, 0.5642, 0.3648], ["Sc", 0.1111, 0.1975, 0.4405], ["O", 0.8152, 0.3334, 0.3076], ["Ba", 0.3282, 0.3231, 0.6837], ["Sc", 0.8847, 0.186, 0.3036], ["Ba", 0.9528, 0.0593, 0.0251], ["Ba", 0.5589, 0.7774, 0.3751], ["O", 0.0667, 0.4815, 0.2245], ["O", 0.8002, 0.9292, 0.9313], ["O", 0.6983, 0.6941, 0.8582], ["O", 0.3367, 0.626, 0.7382], ["O", 0.343, 0.8965, 0.6865], ["Ba", 0.647, 0.2826, 0.2142], ["O", 0.2492, 0.3039, 0.2091], ["O", 0.296, 0.0607, 0.1476], ["O", 0.9215, 0.6335, 0.7517], ["Ba", 0.203, 0.7774, 0.5795], ["Ba", 0.3528, 0.2806, 0.0178], ["O", 0.13, 0.5681, 0.5577], ["Sc", 0.7311, 0.5539, 0.2488], ["Ba", 0.1037, 0.552, 0.7749], ["Ba", 0.6168, 0.3479, 0.9314], ["O", 0.4595, 0.4022, 0.5143], ["Ba", 0.3906, 0.2675, 0.3742], ["Ba", 0.7486, 0.1186, 0.8478], ["O", 0.9378, 0.7692, 0.103], ["Ba", 0.093, 0.2887, 0.8886], ["O", 0.256, 0.4325, 0.8976], ["O", 0.192, 0.3474, 0.4526], ["Ba", 0.9266, 0.8299, 0.7869], ["Sc", 0.1805, 0.4128, 0.3015], ["O", 0.5971, 0.8408, 0.0142], ["O", 0.1162, 0.9376, 0.967], ["O", 0.5541, 0.6283, 0.5197], ["O", 0.7472, 0.0915, 0.6464], ["Ba", 0.7627, 0.5046, 0.7085], ["Ba", 0.9092, 0.233, 0.6517], ["O", 0.3622, 0.799, 0.4314], ["Ba", 0.9284, 0.3712, 0.1267], ["O", 0.3979, 0.612, 0.9843], ["Ba", 0.9604, 0.9549, 0.487], ["O", 0.3574, 0.9533, 0.9575], ["Ba", 0.7568, 0.8668, 0.1457], ["Ba", 0.5982, 0.6405, 0.017], ["Sc", 0.6526, 0.0418, 0.3793], ["Ba", 0.2956, 0.7862, 0.8864], ["Ba", 0.387, 0.0062, 0.5142], ["Ba", 0.3295, 0.5626, 0.4987], ["O", 0.0665, 0.1126, 0.5603], ["O", 0.5961, 0.9463, 0.4991], ["O", 0.0804, 0.8108, 0.4064], ["Sc", 0.1866, 0.1576, 0.2118], ["Ba", 0.1346, 0.0432, 0.7348], ["O", 0.612, 0.9149, 0.7525], ["O", 0.961, 0.1369, 0.8355], ["Ba", 0.4446, 0.0511, 0.8032], ["O", 0.6676, 0.6904, 0.2114], ["O", 0.5703, 0.1741, 0.3775], ["O", 0.1712, 0.7476, 0.1529], ["O", 0.4989, 0.3747, 0.1093], ["Ba", 0.1794, 0.5484, 0.058], ["Sc", 0.0723, 0.4183, 0.5499], ["O", 0.741, 0.3156, 0.7694], ["O", 0.7119, 0.4106, 0.5249], ["O", 0.1239, 0.1615, 0.0627], ["Sc", 0.6761, 0.8476, 0.8819], ["O", 0.2643, 0.147, 0.8747], ["O", 0.1073, 0.3515, 0.6857], ["Sc", 0.5852, 0.485, 0.4693], ["Sc", 0.6995, 0.9467, 0.6214], ["O", 0.0434, 0.155, 0.2966], ["O", 0.8399, 0.1749, 0.1539], ["O", 0.8089, 0.0701, 0.3776], ["O", 0.1006, 0.6969, 0.9294]]}, "structure_after_r2scan": {"lattice_angstrom": [[12.739, 0.092, -0.029], [0.092, 12.661, 0.046], [-0.029, 0.046, 12.567]], "sites_fractional": [["O", 0.0695, 0.8708, 0.6587], ["Ba", 0.2281, 0.8918, 0.2837], ["Ba", 0.4407, 0.532, 0.1967], ["O", 0.8227, 0.8479, 0.6079], ["O", 0.0113, 0.4651, 0.9723], ["Sc", 0.3738, 0.5216, 0.8583], ["O", 0.4701, 0.4045, 0.8237], ["Ba", 0.6074, 0.2458, 0.5975], ["Sc", 0.0772, 0.8036, 0.0413], ["O", 0.606, 0.4843, 0.3093], ["Ba", 0.4952, 0.0066, 0.0872], ["O", 0.4213, 0.1629, 0.627], ["Sc", 0.8501, 0.4176, 0.4408], ["O", 0.9802, 0.3083, 0.463], ["O", 0.2376, 0.1231, 0.3697], ["Ba", 0.8848, 0.6178, 0.965], ["O", 0.5578, 0.1548, 0.9501], ["O", 0.6069, 0.9528, 0.2578], ["Ba", 0.0146, 0.677, 0.2784], ["O", 0.7656, 0.501, 0.106], ["Sc", 0.2323, 0.0505, 0.9926], ["Ba", 0.4966, 0.7472, 0.6761], ["O", 0.3057, 0.5084, 0.327], ["O", 0.9197, 0.4707, 0.579], ["Ba", 0.9336, 0.67, 0.5516], ["O", 0.8464, 0.561, 0.362], ["Sc", 0.1071, 0.2001, 0.438], ["O", 0.817, 0.3249, 0.3146], ["Ba", 0.3173, 0.3048, 0.7095], ["Sc", 0.8812, 0.1788, 0.2948], ["Ba", 0.9535, 0.0598, 0.0219], ["Ba", 0.5476, 0.7794, 0.3685], ["O", 0.0763, 0.4895, 0.2302], ["O", 0.8026, 0.9233, 0.9279], ["O", 0.6938, 0.6874, 0.8571], ["O", 0.3359, 0.6219, 0.7379], ["O", 0.3493, 0.889, 0.6848], ["Ba", 0.6471, 0.2853, 0.2208], ["O", 0.2501, 0.3093, 0.2096], ["O", 0.2985, 0.0716, 0.1406], ["O", 0.921, 0.6336, 0.754], ["Ba", 0.2078, 0.7765, 0.5639], ["Ba", 0.3574, 0.2821, 0.019], ["O", 0.1263, 0.5678, 0.5585], ["Sc", 0.732, 0.5589, 0.2485], ["Ba", 0.1039, 0.5537, 0.7759], ["Ba", 0.6193, 0.3437, 0.9339], ["O", 0.4716, 0.3959, 0.5135], ["Ba", 0.3883, 0.2635, 0.3842], ["Ba", 0.7466, 0.1124, 0.8442], ["O", 0.9386, 0.7738, 0.1045], ["Ba", 0.0868, 0.2919, 0.8935], ["O", 0.2527, 0.4332, 0.8989], ["O", 0.1916, 0.3453, 0.4569], ["Ba", 0.9352, 0.829, 0.7885], ["Sc", 0.1883, 0.4168, 0.3082], ["O", 0.5981, 0.8418, 0.0083], ["O", 0.1188, 0.9405, 0.9676], ["O", 0.5398, 0.6277, 0.517], ["O", 0.7472, 0.0888, 0.6407], ["Ba", 0.7662, 0.5033, 0.7117], ["Ba", 0.907, 0.2317, 0.6517], ["O", 0.3563, 0.8246, 0.4166], ["Ba", 0.9337, 0.3773, 0.1397], ["O", 0.3939, 0.6114, 0.9859], ["Ba", 0.9588, 0.9545, 0.4905], ["O", 0.3527, 0.9549, 0.9524], ["Ba", 0.7552, 0.8691, 0.1441], ["Ba", 0.594, 0.6419, 0.0184], ["Sc", 0.6526, 0.0379, 0.3766], ["Ba", 0.2879, 0.7895, 0.8794], ["Ba", 0.3914, 0.0041, 0.5111], ["Ba", 0.3332, 0.5416, 0.523], ["O", 0.0643, 0.1121, 0.5577], ["O", 0.6003, 0.9399, 0.4955], ["O", 0.0784, 0.8176, 0.4039], ["Sc", 0.187, 0.165, 0.2093], ["Ba", 0.1339, 0.0421, 0.7326], ["O", 0.6154, 0.914, 0.7505], ["O", 0.9632, 0.1325, 0.8316], ["Ba", 0.447, 0.0454, 0.7996], ["O", 0.6664, 0.6951, 0.2108], ["O", 0.5712, 0.1713, 0.3801], ["O", 0.1693, 0.7485, 0.1517], ["O", 0.502, 0.3741, 0.1098], ["Ba", 0.1786, 0.5515, 0.0585], ["Sc", 0.0711, 0.417, 0.5533], ["O", 0.7418, 0.312, 0.7714], ["O", 0.7136, 0.4151, 0.5266], ["O", 0.1219, 0.1637, 0.0592], ["Sc", 0.6802, 0.8427, 0.8784], ["O", 0.264, 0.155, 0.8672], ["O", 0.106, 0.3519, 0.6913], ["Sc", 0.5869, 0.487, 0.4673], ["Sc", 0.7018, 0.9438, 0.6194], ["O", 0.0406, 0.1665, 0.2901], ["O", 0.8378, 0.1799, 0.1446], ["O", 0.8089, 0.0578, 0.3641], ["O", 0.0969, 0.7009, 0.9277]]}, "run_times": ["r²SCAN and HSE06 on the channel's crystal in our DFT code (8 atoms): 46 s on 16 vCPUs (Intel Xeon).", "melt and quench of the insulator on the channel with PET-MAD, 10 runs (216 atoms): 477 to 1,431 s each on 16 vCPUs (AMD EPYC, Intel Xeon).", "r²SCAN relaxation of the stack in our DFT code, 10 runs (216 atoms): 334 to 877 s each on 16 vCPUs (AMD EPYC, Intel Xeon).", "melt, quench and vibrations of the glass with PET-MAD, on its energy's gradient, 6 runs (99 atoms): 2,671 to 3,011 s each on 4 vCPUs (AMD EPYC).", "r²SCAN relaxation of the glass in our DFT code, 6 runs (99 atoms): 139 to 672 s each on 16 vCPUs (AMD EPYC, Intel Xeon).", "levels of the glass in our DFT code, once with HSE06 and twice with dielectric-dependent PBE0, 6 runs (99 atoms): 360 to 432 s each on 16 vCPUs (AMD EPYC)."]}